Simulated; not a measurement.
{"formula": "NaLiHSiB3O8", "space_group": "P2_1/c", "property": "the elastic constants, and the bulk, shear and Young's moduli, in a hybrid", "method": {"name": "small strains in a hybrid, starting from the crystal as relaxed in PBE0", "program": "dft", "run_in": "PBE0", "as_run": ["The DFT code strained the relaxed crystal in PBE0. Its stresses are corrected for a coarse k-mesh by runs of r²SCAN."], "in_general": "The crystal is strained slightly along each independent direction, in the hybrid that relaxed it and its own magnetic order. Each cell's atoms are relaxed on a coarse k-mesh, and r²SCAN's change of stress on a fine one corrects for that, except in a magnetic or correlated insulator, or where a strain nearly closes r²SCAN's gap. The moduli are Hill's means at 0 K. The DFT code relaxes the crystal and each strained cell's atoms, and gives the stresses. Our own scripts combine them and fit the constants."}, "notes": ["The DFT code strained the relaxed crystal in PBE0. Its stresses are corrected for a coarse k-mesh by runs of r²SCAN."], "structure": {"cell": {"a": 6.777, "b": 13.85, "c": 7.726, "beta": 124.39}, "sites": [["Na", "4e", 0.0229, 0.0078, 0.2441], ["Li", "4e", 0.4613, 0.2015, 0.1225], ["H", "4e", 0.3106, 0.614, 0.0633], ["Si", "4e", 0.0409, 0.7474, 0.7092], ["B", "4e", 0.2353, 0.1526, 0.6834], ["B", "4e", 0.3164, 0.651, 0.5844], ["B", "4e", 0.4647, 0.0063, 0.7192], ["O", "4e", 0.0338, 0.1546, 0.7084], ["O", "4e", 0.1245, 0.6591, 0.3619], ["O", "4e", 0.1873, 0.2216, 0.5193], ["O", "4e", 0.2504, 0.0525, 0.6209], ["O", "4e", 0.2699, 0.7149, 0.7092], ["O", "4e", 0.3185, 0.5477, 0.644], ["O", "4e", 0.4561, 0.1756, 0.8788], ["O", "4e", 0.4665, 0.5909, 0.1757]], "relaxed_in": "PBE0", "starting_structure": "a measured one from the Crystallography Open Database"}, "values": {"bulk_modulus_in_GPa": 56, "shear_modulus_in_GPa": 37, "Young's_modulus_in_GPa": 92}, "notes_on_the_results": {"notes": ["Elastic constants in GPa (atoms relaxed under strains of about 1%, x along a and y in the plane of a and b): C₁₁ = 124, C₁₂ = 25.6, C₁₃ = 9.6, C₂₂ = 107, C₂₃ = 39.1, C₃₃ = 128, C₄₄ = 32.2, C₅₅ = 45.0, C₆₆ = 29.0, C₁₅ = 4.5, C₂₅ = 3.4, C₃₅ = 14.5, C₄₆ = 11.3.", "A polycrystal, by Hill's mean: bulk modulus 55.7 GPa, shear modulus 37.4 GPa, Young's modulus 91.8 GPa, Poisson's ratio 0.23.", "Held at PBE0's lattice and not its own, and with its atoms relaxed, r²SCAN gives a bulk modulus of 54.1 GPa and a shear modulus of 36.9 GPa."]}, "run_times": {"this_calculation": ["r²SCAN relaxation in a fixed cell for the elastic constants, 9 runs (60 atoms, 40 k-points): from 45 s to 2.5 min (both of those: 7 steps) on 16 vCPUs, summing to 12 min.", "PBE0 relaxation in a fixed cell for the elastic constants, 8 runs (60 atoms, 6 k-points): from 28 s (4 steps) to 68 s (5 steps) on 16 vCPUs, summing to 5.4 min.", "r²SCAN single point for the elastic constants, 8 runs (60 atoms, 6 k-points): 12 to 19 s each on 4 vCPUs (AMD EPYC), summing to 2.2 min.", "r²SCAN single point for the elastic constants, 8 runs (60 atoms, 40 k-points): 10 to 35 s each on 16 vCPUs, summing to 2.1 min.", "Together these used 5.3 vCPU-hours."]}}